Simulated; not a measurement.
{"formula": "Ag2ZnGeSe4", "space_group": "I-4", "property": "point defect", "of": {"defect": "Se vacancy"}, "method": {"name": "HSE06 supercell at one k-point, with the atoms held where r²SCAN left them after a search in PBEsol, and corrected for its size", "program": "VASP 6.6.1, with our DFT code for the band gap and the permittivities, and pydefect 0.10.1 for the correction", "known_error": "Seven anion vacancies' levels were 0.5 eV from measured ones on average."}, "notes": ["Charges from +2 to 0 were calculated, in a supercell of 48 atoms whose images lie 11.0 Å apart. There, at one mean-value k-point, away from Γ, VASP relaxed seven defect structures with PBEsol, and then, with r²SCAN, the best at each charge that the defect held. A relaxation stops, often at its first step in the second functional, once it is predicted to gain under 4 meV more in the first or 8 meV in the second, and that gain is counted. One that runs out of steps may have up to 50 meV left. The size correction (after Kumagai and Oba) uses a static permittivity of 11.1 to 11.2 by axis.", "The remaining notes are on the crystal's structure and ground state.", "r²SCAN puts Cu's and Ag's filled d levels too high, so such a compound's gap is typically 0.6 to 1.1 eV too narrow, and can close."], "caution": "Some of these results are doubtful; see the notes after them.", "structure": {"cell": {"a": 6.005, "c": 11.012}, "sites": [["Ag", "2a", 0, 0, 0], ["Ag", "2c", 0, 0.5, 0.25], ["Zn", "2b", 0, 0, 0.5], ["Ge", "2d", 0, 0.5, 0.75], ["Se", "8g", 0.2171, 0.2576, 0.6261]], "relaxed_in": "r²SCAN", "starting_structure": "a guess, made by putting other elements into another crystal's structure, and relaxing or resizing it with learned potentials"}, "values": {"host_band_gap_eV": 1.26, "stable_charges": [2, 0], "further_charges_may_be_stable": true, "transition_levels": [{"charges": "+2/0", "above_valence_band_eV": 0.38, "below_conduction_band_eV": 0.88}]}, "ground_state": {"method": "r²SCAN", "program": "our DFT code", "energy_above_hull_meV_per_atom": 0, "magnetic_order": "none"}, "notes_on_the_results": {"notes": ["VASP then ran HSE06 on three of the defect's structures and on the perfect cell, with the atoms held. Those are the states that were stable in r²SCAN or might become so, and the hybrid hasn't tested any other charge. The valence-band top is the perfect cell's highest level, moved by r²SCAN's step from its k-point to the true top, and the gap of 1.3 eV is HSE06's by our DFT code.", "As the Fermi level rises through the gap, the defect's charge goes from +2 to 0. (+2/0) lies 0.38 eV above the valence-band top and 0.88 eV below the conduction-band bottom. It takes more than one electron at once, but there the charge +1 lies 0.03 eV higher, so near that a negative U isn't shown. No negative state was found to be stable in the gap.", "Counting from the valence-band top, the study from r²SCAN's energies, in the same gap, has (+2/+1) at 0.31 eV; (+1/0) at 0.36 eV. Not all of that study's levels are settled.", "At a charge of +2, its nearest Ge (at first 2.38 Å away) moves about 0.95 Å outwards, its nearest Zn (at first 2.45 Å away) moves about 0.75 Å outwards, and its 2 nearest Ag (at first 2.63 to 2.67 Å away) move about 0.75 Å outwards. At a charge of 0, its nearest Ge (at first 2.38 Å away) moves about 0.55 Å inwards, its nearest Zn (at first 2.45 Å away) moves about 0.65 Å outwards, and its 2 nearest Ag (at first 2.63 to 2.67 Å away) move about 0.65 Å outwards.", "No run was made at a negative charge, since the search stops where PBEsol shows no level of the defect's own for more electrons, so such a state isn't ruled out."]}, "run_times": {"this_property": ["Our DFT code, r²SCAN single point (8 atoms, 4×4×4 k-mesh): 9 s on 4 vCPUs (AMD EPYC).", "Our DFT code, HSE06 single point with band energies (8 atoms, 75 k-points, bands at 2 k-points): 84 s on 16 vCPUs (AMD EPYC).", "Our DFT code, r²SCAN single point with band energies (8 atoms, 5×5×5 k-mesh, bands at 4 k-points): 14 s on 4 vCPUs (AMD EPYC).", "Our DFT code, r²SCAN DFPT Γ-point phonons, permittivity and Born charges with their ground state (8 atoms, 200 k-points, further k-points of its own for the field's response): 1.9 min on 16 vCPUs (AMD EPYC).", "pydefect, finite-size charge corrections, 8 runs: 2 to 3 s each on 4 vCPUs, summing to 18 s.", "Its runs, timed or not, include those on the perfect crystal, and the semilocal search for the defect's structures."]}}